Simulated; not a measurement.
{"title": "Diffusion of Nb through Os, by vacancies", "series": ["Guests in Os, on the host's site", "Nb in elemental metals, on the host's site"], "method": "Plane-wave PAW DFT in our DFT code, in a neutral periodic cell of the ideal crystal, of fixed size, at 0 K, with no zero-point energy or spin–orbit coupling. The learned potential PET-OMat-S 1.0 proposed starting structures, and gives none of the values. r²SCAN relaxed them with quicker settings: a 3×3×2 k-mesh, a smearing of 0.2 eV, coarser grids, larger cores for a host's late metals, and plane waves that fade out around 390 eV. r²SCAN's energies are single points at those structures, on a 6×6×5 mesh (interpolated from a coarser one) with that cutoff at 570 eV and a search for lower electronic and magnetic states, and are extrapolated from a smearing of 0.1 eV to none. PBEsol, RPBE and optB86b-vdW gave single points on the coarse mesh, with spin only where r²SCAN has moments and with those structures stretched to each one's own lattice, and take r²SCAN's correction for the mesh.", "search": "The potential found 7 forms and tried 34 paths between them. r²SCAN then made 8 relaxations, screened the saddles that could matter by single points, and made 9 climbing-image elastic bands, from bent starts. No saddle's vibrations were calculated. The search allows one vacancy, within 4.9 Å of the guest, and at most one host atom on a wrong site, so it leaves out clusters of vacancies. This is diffusion through the perfect lattice, while in a real film grain boundaries are often much faster.", "definitions": "The migration barrier is the highest saddle of the lowest path found on which the guest can travel without end, over the defect's lowest form. The pair has to travel as a whole, so the vacancy must also get round the guest, or leave it and come back. A binding energy is positive where the two attract. The activation energies are the highest saddle over the lone guest on its site, with and without the cost of making the vacancy, and hold at low temperature while few guests are paired. But where a vacancy costs less than the binding energy, most guests on these sites are paired in equilibrium, so the one with equilibrium vacancies counts from the pair, and equals the migration barrier. Clusters aren't allowed for. A guest that prefers another sort of site has to pay that difference too. A removed host atom joins the host. A relaxation volume is by how much the defect would swell the crystal at a fixed shape (which the bulk modulus also assumes), and directions are on the conventional cell's three axes.", "known_errors": "Against measurements, the main method's activation energies were 7% off on average (0.23 eV, and at worst 32% too low, for Pt in Pt) for self-diffusion in 9 metals, and 6% off on average (0.22 eV, and at worst 17% too high, for Al in Zr) for 14 solutes in Ni, W, Ti and Zr. Differences between guests in one host were off by 0.28 eV, which is 74% of their mean size, and 10 of the 11 over 0.3 eV had the right sign. That misses our mark for the differences. The barrier wasn't checked apart from the other terms. In tests, a final mesh 1.6 times as dense moved 9 barriers by 0.01 eV on average (0.4% of their size, and 0.03 eV at most), and 21 vacancies' formation energies by 0.03 eV on average (1.4% of their size, and 0.13 eV at most). Cells of twice the size moved 14 barriers by 0.09 eV on average (3.0% of their size, and 0.39 eV at most), and 12 vacancies' formation energies by 0.07 eV on average (2.3% of their size, and 0.29 eV at most). VASP in our DFT code's place moved 7 barriers by 0.01 eV on average (0.3% of their size, and 0.02 eV at most), and 4 vacancies' formation energies by 0.01 eV on average (0.3% of their size, and 0.02 eV at most). The search can miss a lower path or form. Of 53 routes that a test searched again, twice as hard and with other potentials, 4 ended with a saddle or a resting form over 0.1 eV lower, and 2 with one that much higher, by up to 23% of the barrier. Binding energies are less sure in proportion. The denser mesh moved 7 of them by 0.03 eV on average (9% of their size, and 0.06 eV at most), and the larger cells moved 10 by 0.04 eV (10%, and 0.14 eV at most).", "host": {"name": "Os", "structure": "hexagonal close-packed", "space_group": "P6_3/mmc (194)", "r²SCAN lattice constants, Å": [2.738, 2.738, 4.318], "r²SCAN bulk modulus, GPa": 427, "supercell": "96 sites, at least 10.95 Å from their images"}, "values": {"migration barrier, eV": {"r²SCAN": 3.2, "PBEsol": 3.23, "RPBE": 2.96, "optB86b-vdW": 3.06}, "vacancy's formation energy, eV": {"r²SCAN": 3.27, "PBEsol": 3.48, "RPBE": 3.08, "optB86b-vdW": 3.31}, "activation energy with equilibrium vacancies, eV": {"r²SCAN": 6.27, "PBEsol": 6.53, "RPBE": 5.88, "optB86b-vdW": 6.22}, "binding energy of the lowest pair, eV": {"r²SCAN": 0.2, "PBEsol": 0.18, "RPBE": 0.16, "optB86b-vdW": 0.14}, "activation energy at a fixed concentration of vacancies, eV": {"r²SCAN": 3.0, "PBEsol": 3.05, "RPBE": 2.81, "optB86b-vdW": 2.92}, "r²SCAN binding energy of a pair 4.71 Å apart, partly with the quicker settings, eV": -0.03, "the path's highest hop that moves the guest": {"in which": "the guest moves 2.49 Å", "its top over the lowest pair, eV": {"r²SCAN": 2.04, "PBEsol": 2.07, "RPBE": 1.91, "optB86b-vdW": 2.04}}, "directions": "That barrier is for travel within the (0 0 1) plane or any equivalent. A vacancy that goes further than 4.9 Å from the guest wasn't tried, and might open more directions at that barrier.", "migration barrier in all three dimensions (an upper bound), eV": {"r²SCAN": 3.32, "PBEsol": 3.36, "RPBE": 3.09, "optB86b-vdW": 3.17}, "agreement": "r²SCAN, PBEsol, RPBE and optB86b-vdW put the migration barrier from 2.96 to 3.23 eV, a spread of 8% of r²SCAN's value."}, "rates": {"about": "Each is log₁₀ of a rate in s⁻¹, as ν exp(−E/kT) with that functional's energy. ν is 3.3 THz, the frequency in a sine-shaped well of the limiting hop's r²SCAN height, length and mass. That leaves out the entropy and the number of equivalent hops, which can add two or more decades, and an error of 0.1 eV is 0.75 decades at 400 °C.", "one pair's passages over the highest saddle": {"100 °C": {"r²SCAN": -30.7, "PBEsol": -31.1, "RPBE": -27.5, "optB86b-vdW": -28.8}, "400 °C": {"r²SCAN": -11.4, "PBEsol": -11.7, "RPBE": -9.7, "optB86b-vdW": -10.4}, "800 °C": {"r²SCAN": -2.5, "PBEsol": -2.6, "RPBE": -1.4, "optB86b-vdW": -1.9}}, "one guest atom's, with equilibrium vacancies": {"100 °C": {"r²SCAN": -72.2, "PBEsol": -75.7, "RPBE": -66.9, "optB86b-vdW": -71.5}, "400 °C": {"r²SCAN": -34.4, "PBEsol": -36.4, "RPBE": -31.5, "optB86b-vdW": -34.1}, "800 °C": {"r²SCAN": -16.9, "PBEsol": -18.2, "RPBE": -15.1, "optB86b-vdW": -16.7}}}, "the lowest form, in r²SCAN": {"form": "The guest is on a site of Os, 0.13 Å from its centre. Empty site: Os (2.5 Å from the guest).", "guest's nearest atoms' distances, Å": {"Os": [2.67, 2.67, 2.7, 2.7, 2.76, 2.77, 2.77, 2.78, 2.78, 2.83, 2.83]}, "guest's Bader charge, e": 1.44, "guest's Bader volume, Å³": 11.7, "guest's moment, μB": 0.0, "relaxation volume, Å³": -0.8, "atoms around the guest (x y z from it, Å)": "Os -1.48 -0.76 2.09; Os -0.08 1.66 2.08; Os 1.33 -2.34 -0.13; Os 2.69 0.02 -0.13; Os 1.32 -0.76 -2.30; Os -1.44 -2.36 -0.10; Os 1.33 2.43 -0.10; Os -1.43 -0.75 -2.26; Os -0.06 1.62 -2.26; Os -2.83 0.04 -0.11; Os -1.45 2.43 -0.11"}, "the highest saddle, in r²SCAN": {"on a hop in which": "an atom of Os moves 2.69 Å", "that atom's nearest atoms' distances, Å": {"Os": [2.42, 2.46, 2.46, 2.56, 2.84, 2.84, 2.86, 2.86]}, "guest's nearest atoms' distances, Å": {"Os": [2.67, 2.67, 2.71, 2.72, 2.72, 2.75, 2.76, 2.76, 2.8, 2.84, 2.85]}, "guest's Bader charge, e": 1.42, "guest's Bader volume, Å³": 11.7, "guest's moment, μB": 0.0, "relaxation volume, Å³": 2.5, "atoms around the guest (x y z from it, Å)": "Os 1.26 -0.81 2.22; Os 1.26 -0.80 -2.22; Os 1.23 -2.42 0.00; Os -0.14 1.63 -2.18; Os -0.14 1.63 2.18; Os 1.21 2.46 0.00; Os -1.51 -0.76 2.18; Os -1.51 -0.76 -2.18; Os -1.51 -2.36 0.00; Os -2.84 0.02 0.00; Os -1.54 2.40 0.00"}, "path": {"about": "Energies here are r²SCAN's with the quicker settings, over form A, which is the lowest with the final ones. These hops can be repeated without end, and each round advances the guest by 2.37 Å along [2 1 0] on average.", "forms": {"A": {"energy, eV": 0.0, "form": "The guest is on a site of Os, 0.13 Å from its centre. Empty site: Os (2.5 Å from the guest)."}, "B": {"energy, eV": 0.12, "form": "The guest is on a site of Os, 0.13 Å from its centre. Empty site: Os (2.6 Å from the guest)."}, "C": {"energy, eV": 0.27, "form": "The guest is on a site of Os, 0.0 Å from its centre. Empty site: Os (4.7 Å from the guest)."}, "D": {"energy, eV": 0.26, "form": "The guest is on a site of Os, 0.0 Å from its centre. Empty site: Os (4.7 Å from the guest)."}}, "hops": [{"from": "B", "to": "C", "in which": "an atom of Os moves 2.7 Å", "top, eV": 3.19}, {"from": "C", "to": "B", "in which": "an atom of Os moves 2.7 Å", "top, eV": 3.19}, {"from": "B", "to": "D", "in which": "an atom of Os moves 2.69 Å", "top, eV": 3.25}, {"from": "D", "to": "B", "in which": "an atom of Os moves 2.69 Å", "top, eV": 3.25}, {"from": "B", "to": "B", "in which": "the guest moves 2.49 Å", "top, eV": 2.11}]}, "run_times": ["r²SCAN relaxation of the perfect supercell, in our DFT code (96 atoms): 90 s on 16 vCPUs (AMD EPYC).", "r²SCAN single points at the full cutoff, on the fine mesh with a search for lower electronic states, and on the coarse mesh, in our DFT code, 2 runs (95 to 96 atoms): 1,422 to 1,762 s each on 16 vCPUs (AMD EPYC).", "single points in PBEsol, RPBE, optB86b-vdW, in our DFT code, 2 runs (95 to 96 atoms): 238 to 382 s each on 8 vCPUs (AMD EPYC).", "relaxations of a reference crystal or molecule in each functional, in our DFT code, 4 runs (1 to 2 atoms): 7 to 20 s each on 8 vCPUs (AMD EPYC).", "a search for forms and paths with the learned potential PET-OMat-S 1.0, which only proposes structures (95 atoms): 128 s on 8 vCPUs (AMD EPYC).", "a stretch of the search for the lowest path, which is many r²SCAN relaxations and elastic bands, in our DFT code (95 atoms): 167 s on one H100.", "r²SCAN single points at the full cutoff, on the fine mesh with a search for lower electronic states, and on the coarse mesh, in our DFT code, 7 runs (95 to 96 atoms): 40 to 80 s each on one H100.", "single points in PBEsol, RPBE, optB86b-vdW, in our DFT code, 2 runs (95 to 96 atoms): 21 to 76 s each on one H100.", "a search for single sites' forms with the learned potential PET-OMat-S 1.0, which only proposes structures, 2 runs (95 to 96 atoms): 46 to 122 s each on 4 vCPUs (AMD EPYC).", "r²SCAN relaxations of one site, in our DFT code, 2 runs (95 to 96 atoms): 135 to 410 s each on 8 vCPUs (AMD EPYC, AMD EPYC 9755)."]}